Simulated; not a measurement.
{"formula": "V3FeGa2", "space_group": "Cmmm", "property": "altermagnetism and spin splitting", "method": {"name": "r²SCAN", "program": "dft", "known_error": "Its classing of a given order agreed with a second analysis for all 137 antiferromagnets in our tests, so it is as sure as the calculated order and structure."}, "notes": ["The remaining notes are on the crystal's structure and ground state.", "r²SCAN puts the magnetic metals Cr, Fe and Co too low in energy beside many of their compounds, so one that has been made can seem unstable, most of all where that element is among its competing phases.", "r²SCAN can give a metal moments that are too large, or that the real one lacks, and can choose the wrong order."], "structure": {"cell": {"a": 3.975, "b": 10.277, "c": 8.042}, "sites": [["V", "4k", 0, 0, 0.2463], ["V", "8n", 0, 0.3298, 0.2496], ["Fe", "4i", 0, 0.1668, 0], ["Ga", "2b", 0.5, 0, 0], ["Ga", "2c", 0.5, 0, 0.5], ["Ga", "4j", 0, 0.1655, 0.5]], "relaxed_in": "r²SCAN", "starting_structure": "a calculated one from the Alexandria database"}, "values": {"is_altermagnet": false, "largest_spin_moment_within_a_sphere_μB": 2.76}, "ground_state": {"method": "r²SCAN", "program": "dft", "energy_above_hull_meV_per_atom": 59, "magnetic_order": "antiferromagnetic"}, "notes_on_the_results": {"notes": ["In the calculated order, spins are opposed in all of the V2–V2 pairs at 2.58 Å and in all of the Fe–V2 pairs at 2.61 Å. An element's sites are numbered as they come in the structure. The real crystal's pattern can be another.", "It isn't an altermagnet, since a translation takes one spin's atoms to the other's, which makes the two spins' bands the same at every k-point. None of the orders that were searched is one."]}}